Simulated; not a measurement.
{"formula": "Zr3AlS", "space_group": "Cmcm", "property": "relaxed structure and formation energy", "method": {"name": "r²SCAN", "program": "dft", "known_error": "On compounds other than oxides and halides in our tests, it missed measured formation enthalpies by 0.06 eV per atom and volumes by 1.6% on average. Its competing phases and elements may have used any of our builds. Put on one zero, their energies agreed within 0.13 meV per atom in nine of ten, but about one magnetic run in fifty ended in another state."}, "notes": ["A learned potential took the relaxation's first steps, and DFT finished it. No distortion of lower symmetry was looked for, except any that an order of spins or orbitals brings, so the crystal may be unstable against one.", "The hull is built from a list of measured and predicted phases of these elements, in the same method. Most of those were relaxed by a learned potential and then loosely by DFT, which in a few left the potential's cell as it was.", "In our tests the cohesive energies of 22 transition metals missed by 0.4 eV per atom on average, and a compound carries its elements' errors in proportion.", "The states at the Fermi level are averaged over about 0.1 eV.", "A label such as Zr1 counts that element's sites, in the structure's order.", "Our list of phases has no other structure of this formula, so none was compared."], "structure": {"cell": {"a": 3.533, "b": 12.116, "c": 9.423}, "sites": [["Zr", "4c", 0, 0.0582, 0.25], ["Zr", "8f", 0, 0.3544, 0.0526], ["Al", "4c", 0, 0.7421, 0.25], ["S", "4a", 0, 0, 0]], "relaxed_in": "r²SCAN", "before_relaxation": {"source": "a guess, made by putting other elements into another crystal's structure, and relaxing or resizing it with learned potentials", "space_group": "Cmcm", "cell": {"a": 3.626, "b": 11.871, "c": 9.44}, "sites": [["Zr", "4c", 0, 0.0623, 0.25], ["Zr", "8f", 0, 0.3549, 0.0557], ["Al", "4c", 0, 0.7447, 0.25], ["S", "4a", 0, 0, 0]]}}, "values": {"formation_energy_eV_per_atom": -0.985, "energy_above_hull_meV_per_atom": 5, "cohesive_energy_eV_per_atom": 5.71, "band_gap_eV": 0.0, "states_at_fermi_level_per_eV_per_atom": 0.62, "unenhanced_sommerfeld_coefficient_mJ_per_K2_per_mol_of_atoms": 1.46, "density_g_per_cm3": 5.48, "volume_Å3_per_atom": 20.17, "magnetic_order": "none", "dimensions_of_bonding": 3, "is_polar": false, "nearest_neighbours_Å": {"Zr–S": 2.46, "Zr–Al": 2.84}, "neighbours": {"Zr1": "2 S at 2.46 Å (147° apart), 2 Al at 2.84 Å and 10 Zr (4 at 3.52, 2 at 3.53 and 4 at 3.56 Å)", "Zr2": "2 S at 2.55 Å (88° apart), 3 Al (2 at 2.90 and 1 at 3.08 Å) and 10 Zr at 3.24 to 3.72 Å", "Al": "8 Zr (2 at 2.84, 4 at 2.90 and 2 at 3.08 Å)", "S": "6 Zr (2 at 2.46 and 4 at 2.55 Å) [SZr₆ octahedron]"}, "shortest_distances_of_other_pairs_Å": {"Al–Al": 3.53}, "lowest_mixture_of_other_formulas": [{"formula": "Zr6AlS2", "space_group": "Pnnm", "share_of_atoms": 0.45, "formation_energy_eV_per_atom": -0.977, "structure_is_by_analogy": true}, {"formula": "Zr4Al3", "space_group": "P6/mmm", "share_of_atoms": 0.35, "formation_energy_eV_per_atom": -0.512, "structure_is_from": "the Materials Project"}, {"formula": "ZrS", "space_group": "P-6m2", "share_of_atoms": 0.2, "formation_energy_eV_per_atom": -1.859, "structure_is_by_analogy": true}], "energy_above_that_mixture_meV_per_atom": 5}, "notes_on_the_results": {"notes": ["The formation energy is relative to ω-Zr (lower in r²SCAN than its usual form), fcc Al and orthorhombic S₈.", "The relaxed crystal is itself among the listed phases, one built by analogy with a form of Zr₃GaS.", "No lower state came from starting with parallel or opposed spins."]}, "run_times": {"relaxation_and_ground_state": ["The learned potential PET-MAD, first guess at the structure, which DFT may not use (10 atoms): 9 s on 4 vCPUs (Intel Xeon).", "r²SCAN single point, 10 runs (10 atoms): from 8 s (160 k-points, light settings) to 24 s (160 k-points, spin-polarised, light settings) on 4 vCPUs (AMD EPYC), summing to 2.8 min.", "r²SCAN single point, 3 runs (spin-polarised, light settings): from 8 s (20 atoms, 96 k-points) to 9 s (10 atoms, 160 k-points) on 16 vCPUs (AMD EPYC), summing to 26 s.", "r²SCAN relaxation (10 atoms, 192 k-points, 6 steps): 11 s on 16 vCPUs (AMD EPYC).", "r²SCAN single point with band energies (10 atoms, 288 k-points, bands at 209 k-points): 10 s on 16 vCPUs (AMD EPYC).", "Together these used 24 vCPU-minutes."]}}